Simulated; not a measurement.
{"formula": "Y5AgTe4", "space_group": "I4/m", "property": "band gap", "method": {"name": "HSE06, without phonons or spin–orbit coupling, but for the values that name the coupling", "program": "dft", "known_error": "In our tests HSE06 closed several narrow gaps, of up to 0.3 eV, and an optical one of 0.75 eV. A zero can also be false where the real crystal has a lower symmetry."}, "notes": ["The calculation keeps the crystal's symmetry, so it could miss a gap that needs orbitals or charges to order, or atoms to pair."], "structure": {"cell": {"a": 9.637, "c": 6.136}, "sites": [["Ag", "2a", 0, 0, 0], ["Y", "2b", 0, 0, 0.5], ["Y", "8h", 0.0985, 0.2833, 0], ["Te", "8h", 0.1945, 0.5923, 0]], "relaxed_in": "r²SCAN+rVV10", "starting_structure": "a calculated one from the Alexandria database"}, "values": {"band_gap_eV": 0.0, "band_gap_with_spin_orbit_eV": 0.0}, "ground_state": {"method": "r²SCAN+rVV10", "program": "dft", "energy_above_hull_meV_per_atom": 21, "band_gap_eV": 0.0, "band_gap_with_spin_orbit_eV": 0.0, "magnetic_order": "none"}, "notes_on_the_results": {"notes": ["When HSE06 is made self-consistent with spin–orbit coupling, there is still no gap."]}, "run_times": {"this_property": ["HSE06 single point with band energies (10 atoms, 81 k-points, bands at 8 k-points): 32 s on 16 vCPUs (AMD EPYC).", "HSE06 single point (10 atoms, 81 k-points): 27 s on 16 vCPUs (AMD EPYC).", "r²SCAN+SOC single point with band energies (10 atoms, 96 k-points, with a search for the band edges over many further k-points): 15 s on 16 vCPUs (AMD EPYC).", "HSE06+SOC single point with band energies (10 atoms, 81 k-points, bands at 1 k-point): 1.7 min on 32 vCPUs (AMD EPYC).", "r²SCAN single point, 2 runs (10 atoms): 8 s (32 k-points) and 22 s (320 k-points) on 4 vCPUs (AMD EPYC).", "r²SCAN single point with band energies (10 atoms, 160 k-points, bands at 112 k-points): 13 s on 16 vCPUs (AMD EPYC).", "Together these used 79 vCPU-minutes."]}}